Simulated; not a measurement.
{"formula": "NaGdGe2O6", "space_group": "C2/c", "property": "magnetic ordering temperature, exchange couplings and magnons", "method": {"name": "r²SCAN fit to collinear orders' energies, with a classical Monte Carlo", "program": "The DFT code and UppASD 6.0.2", "known_error": "Our tests had too few crystals with such spins to give its error."}, "notes": ["The couplings are from the energies of collinear orders, with the relaxed crystal held. 14 runs were made, in cells of up to 40 atoms. The k-meshes have 18 to 36 points.", "The magnons are from linear spin-wave theory without anisotropy.", "The Curie–Weiss temperature is much rougher than an ordering temperature, and can have the wrong sign where couplings compete.", "A coupling's neighbours are the number of such pairs that an atom of its first site has, on average.", "With the same couplings, quantum spins S would have mean-field and Curie–Weiss temperatures (S + 1)/S times as large as these classical ones.", "The model leaves out the spins' dipolar energy, which matters where they order at a few kelvin.", "The remaining notes are on the crystal's structure and ground state.", "The gap in r²SCAN is typically 20 to 30% too narrow, by our tests.", "r²SCAN can choose the wrong magnetic order, or give one to a crystal that really has none."], "caution": "Some of these results are doubtful; see the notes after them.", "structure": {"cell": {"a": 10.56, "b": 9.745, "c": 5.656, "beta": 106.64}, "sites": [["Na", "4e", 0, 0.1829, 0.25], ["Gd", "4e", 0, 0.6116, 0.25], ["Ge", "8f", 0.2085, 0.086, 0.7407], ["O", "8f", 0.1197, 0.4207, 0.1547], ["O", "8f", 0.1375, 0.2435, 0.6558], ["O", "8f", 0.1429, 0.0204, 0.9765]], "relaxed_in": "r²SCAN", "starting_structure": "a calculated one from the Open Quantum Materials Database"}, "values": {"neel_temperature_K": null, "mean_field_temperature_K": 7.3, "curie_weiss_temperature_K": -7.3, "model_keeps_the_order": true, "magnon_bandwidth_meV": 0.54, "fastest_magnon_speed_km_per_s": 0.23, "slowest_magnon_speed_km_per_s": 0.04, "mean_spins_with_what_they_induce_μB": {"Gd": 7.0}, "chief_couplings": [{"pair": "Gd–Gd", "distance_Å": 3.57, "neighbours": 2, "spins": "opposed", "J_meV": -0.93}, {"pair": "Gd–Gd", "distance_Å": 5.88, "neighbours": 2, "spins": "opposed", "J_meV": -0.01}, {"pair": "Gd–Gd", "distance_Å": 7.19, "neighbours": 6, "spins": "33% opposed", "J_meV": 0.0}]}, "ground_state": {"method": "r²SCAN", "program": "dft", "energy_above_hull_meV_per_atom": 20, "magnetic_order": "antiferromagnetic"}, "notes_on_the_results": {"notes": ["They are fitted to E = −Σ J e·e over pairs of unit vectors, so a positive J favours parallel spins. There are 5 couplings, out to 7.2 Å, which take in those of longer bonds. Of the couplings, 1 is too small to tell from none, and taken as none. The fit misses the energies by 0.00 meV per spin, where those energies span 1.9 meV per spin.", "All of one atom's couplings add up to: Gd +1.89 meV. In such a sum each counts as positive where it favours this order. In the model, parallel spins lie 1.9 meV per spin above this order, with the structure held.", "In the model this order is stable against every small turn, so no spiral, canting or other order lies lower.", "In a classical Monte Carlo (UppASD) it orders at 1.1 K, against 7.3 K in mean field. Its couplings of over a twentieth of the strongest join the spins only into chains. The Monte Carlo's figure then rests on what little holds the order together, and on the shape of the sample that was simulated, so it isn't given as a value. Whether and where the real crystal orders would also depend on quantum fluctuations and on the anisotropy, which is left out."]}, "run_times": {"this_property": ["r²SCAN single point, 2 runs (20 atoms, 36 k-points, spin-polarised): 18 to 24 s each on 4 vCPUs (Intel Xeon).", "r²SCAN single point, 12 runs (40 atoms, spin-polarised): from 11 s (20 k-points) to 32 s (24 k-points) on 16 vCPUs (Intel Xeon), summing to 3.5 min.", "UppASD, classical Heisenberg Monte Carlo temperature scan with the model's ground state and spin waves (2 spins and 10 couplings per cell, supercells of some thousands of spins): 15 s on 16 vCPUs (AMD EPYC).", "Together these used 63 vCPU-minutes."]}}